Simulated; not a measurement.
{"formula": "InSeF", "space_group": "C2/m", "property": "one free layer's structure and bands, and the energy to peel it off the crystal", "method": {"name": "r²SCAN+rVV10, with HSE06 for the gap that is marked so", "program": "dft", "known_error": "In our tests its exfoliation energies lay within the wide scatter of measurements for three crystals and 35% under the one measurement for a fourth, the gaps of 11 monolayers were on average a fifth narrower than tunnelling spectra give on a substrate (which itself narrows them), and the ionisation energies of three dichalcogenides were within 0.15 eV of the usual values on a substrate, so that with the narrow gaps their affinities came out 0.4 to 0.6 eV too large, while wide-gap BN's ionisation energy was 1.5 eV too small. Those tests were all without HSE06."}, "notes": ["X lies along the layer's a, and Y along its b.", "The layer's values leave out spin–orbit coupling.", "The shortest contact between the crystal's layers is Se–Se.", "The layer was relaxed with about 14 Å of vacuum between its images, keeping its symmetry, and wasn't tested for distortions or unstable vibrations. Its cell is converged to about 0.3% by its stress, with any steps made between relaxations in fixed cells.", "The space group and the ground state are the bulk crystal's, as are the sizes of the errors in the later notes, though their warnings about the method hold for the layer too.", "The remaining notes are on the crystal's structure and ground state.", "The gap in r²SCAN+rVV10 is typically 20 to 30% too narrow, by our tests."], "caution": "Some of these results are doubtful; see the notes after them.", "values": {"exfoliation_energy_meV_per_Å2": 15.3, "exfoliation_energy_meV_per_atom": 58, "layer_band_gap_eV": 2.25, "layer_gap_is_direct": null, "layer_least_direct_gap_eV": 2.28, "layer_least_direct_gap_at": "Γ", "layer_band_gap_hse06_eV": 2.76, "layer_ionisation_energy_eV": 6.34, "layer_electron_affinity_eV": 4.09, "layer_magnetic_order": "none", "layer_thickness_between_outermost_nuclei_Å": 3.52, "layer_strain_when_freed_percent": {"least": -1.8, "greatest": 0.4}, "layer_spacing_in_the_crystal_Å": 5.53, "shortest_contact_between_layers_Å": 3.54}, "structure": {"free_layer": {"layer_group_in_its_standard_setting": "p2_1/m11", "cell": {"a": 3.864, "b": 5.838, "gamma": 90.0}, "columns": ["element", "x", "y", "height_Å"], "atoms": [["In", 0.75, 0.7667, -0.286], ["In", 0.25, 0.2333, 0.286], ["Se", 0.25, 0.9468, -1.759], ["Se", 0.75, 0.0532, 1.759], ["F", 0.75, 0.4145, -0.735], ["F", 0.25, 0.5855, 0.735]], "relaxed_in": "r²SCAN+rVV10"}, "bulk_crystal": {"cell": {"a": 12.078, "b": 3.847, "c": 5.948, "beta": 113.59}, "sites": [["In", "4i", 0.227, 0, 0.2445], ["Se", "4i", 0.4064, 0, 0.6829], ["F", "4i", 0.1838, 0, 0.8629]], "relaxed_in": "r²SCAN+rVV10", "starting_structure": "a calculated one from the Alexandria database"}}, "ground_state": {"method": "r²SCAN+rVV10", "program": "dft", "energy_above_hull_meV_per_atom": 38, "magnetic_order": "none"}, "notes_on_the_results": {"notes": ["The layer's gap comes out indirect, with its valence top at Y and its conduction bottom at Γ, but by under 0.1 eV, too little for the method to settle.", "In HSE06, by the DFT code, at the same positions and without spin–orbit coupling, the layer's gap is 2.76 eV, direct or nearly so. The crystal's gap in HSE06 is 1.86 eV.", "The remaining notes are on the crystal's structure and ground state.", "The crystal's relaxation began in space group P-1 with 6 atoms in the primitive cell, and ended within 0.03 Å of the higher symmetry of space group C2/m."]}, "run_times": {"this_property": ["r²SCAN+rVV10 single point, 8 runs (6 atoms): from 11 s to 16 s (both of those: 120 k-points) on 4 vCPUs (AMD EPYC), summing to 1.8 min.", "r²SCAN+rVV10 relaxation in a fixed cell, 4 runs (6 atoms, 24 k-points, cell with vacuum, 5 steps): 14 to 15 s each on 4 vCPUs (AMD EPYC), summing to 59 s.", "r²SCAN+rVV10 single point with band energies (6 atoms, 24 k-points, bands at 66 k-points, cell with vacuum): 12 s on 16 vCPUs (AMD EPYC).", "r²SCAN+rVV10 single point with band energies (6 atoms, 24 k-points, bands at 20 k-points, cell with vacuum): 18 s on 4 vCPUs (AMD EPYC).", "HSE06 single point (6 atoms, 24 k-points): 12 s on 16 vCPUs (AMD EPYC).", "HSE06 single point with band energies (6 atoms, 140 k-points, bands at 2 k-points): 27 s on 16 vCPUs (Intel Xeon).", "Together these used 26 vCPU-minutes."]}}